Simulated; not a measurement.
{"formula": "BaCaMnS3", "space_group": "Pnma", "property": "effective masses", "method": {"name": "r²SCAN without spin–orbit coupling or phonons, as the bare bands' conductivity masses, averaged over each edge's carriers at 300 K", "program": "The DFT code and BoltzTraP2 26.3.1", "known_error": "We have no test on magnets or on bands as narrow as its holes', whose masses depend strongly on the functional, and whose real carriers often hop as small polarons."}, "notes": ["A carrier's mass is the harmonic mean over directions.", "The distance to the next band is the least at one k-point, among the states within 0.1 eV of the edge.", "The masses are averaged over magnetic domains.", "The moments are held in their order, which a real crystal may have lost at 300 K. Another order, even of nearly the same energy, can halve or double a heavy mass.", "The remaining notes are on the crystal's structure and ground state.", "r²SCAN can choose the wrong magnetic order, or give one to a crystal that really has none."], "caution": "The crystal's structure or ground state is in some doubt; see the notes after the results.", "structure": {"cell": {"a": 8.547, "b": 4.029, "c": 17.048}, "sites": [["Ba", "4c", 0.2361, 0.25, 0.0406], ["Ca", "4c", 0.0755, 0.25, 0.7782], ["Mn", "4c", 0.1291, 0.25, 0.3619], ["S", "4c", 0.0061, 0.25, 0.6052], ["S", "4c", 0.1852, 0.25, 0.227], ["S", "4c", 0.3835, 0.25, 0.4141]], "relaxed_in": "r²SCAN", "starting_structure": "a calculated one from the Open Quantum Materials Database"}, "values": {"electron_mass_mₑ": 0.71, "electron_masses_by_direction_mₑ": {"along b": 0.43, "along a": 0.97, "along c": 1.2}, "electron_density_of_states_mass_mₑ": 0.74, "effective_density_of_conduction_states_at_300_K_per_cm3": 1.6e+19, "distance_to_the_next_conduction_band_of_its_spin_eV": 0.04, "hole_mass_mₑ": 4.9, "hole_masses_by_direction_mₑ": {"along c": 3.2, "along a": 4.4, "along b": 15}, "hole_density_of_states_mass_mₑ": 4.7, "effective_density_of_valence_states_at_300_K_per_cm3": 2.6e+20, "distance_to_the_next_valence_band_of_its_spin_eV": 0.0}, "ground_state": {"method": "r²SCAN", "program": "dft", "energy_above_hull_meV_per_atom": 69, "magnetic_order": "antiferromagnetic"}, "notes_on_the_results": {"notes": ["The magnetic cell is twice as large as the crystal's primitive cell. That folds the bands, so the next band can be the same one, brought from another wavevector.", "The remaining notes are on the crystal's structure and ground state.", "Without a U, the gap in r²SCAN of a compound with moments on an open d shell can be several times too narrow."]}, "run_times": {"this_property": ["r²SCAN single point with band energies, 9 runs (48 atoms, 48 k-points, spin-polarised): from 66 s (bands at 20 k-points) to 12 min (bands at 205 k-points) on 16 vCPUs, summing to 42 min.", "BoltzTraP2, band interpolation and Boltzmann transport (48 atoms, 24 bands, 590 irreducible k-points): 10 s on 4 vCPUs (Intel Xeon).", "Together these used 11 vCPU-hours."]}}